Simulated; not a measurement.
{"formula": "NiS", "space_group": "P4_2/mnm", "property": "Bader charges", "method": {"name": "r²SCAN, with Bader's analysis of the density", "program": "our DFT code", "known_error": "In our tests on over 100 crystals, our DFT code's and VASP's mean charges of an element differed by 0.01 e in the median, and by about 0.3 e at most, in perchlorates, where our DFT code's match a calculation with all the electrons."}, "notes": ["A Bader charge is not an oxidation state: in a salt it's usually smaller, and in an alloy it also counts how the atoms share the space.", "Our own script averages the atoms' charges, and gives any maximum of the density on a bond between two like atoms of a non-metal or metalloid to those atoms.", "Electrons between the atoms, as in an electride, count as an atom's unless the density has a maximum there."], "structure": {"cell": {"a": 6.102, "c": 3.434}, "sites": [["Ni", "4f", 0.1424, 0.1424, 0], ["S", "4g", 0.2062, 0.7938, 0]], "relaxed_in": "r²SCAN", "starting_structure": "a calculated one from the Alexandria database"}, "values": {"mean_charges_e": {"Ni": 0.55, "S": -0.55}, "mean_basin_volumes_Å3": {"Ni": 11.7, "S": 20.3}}, "ground_state": {"method": "r²SCAN", "program": "our DFT code", "energy_above_hull_meV_per_atom": 26, "magnetic_order": "none"}, "notes_on_the_results": {"notes": ["The remaining notes are on the crystal's structure and ground state.", "The crystal lies 26 meV per atom above another structure of this formula, a measured one (COD 9009240) in space group P6_3/mmc."]}, "run_times": {"this_property": ["Our DFT code, r²SCAN single point with Bader charges (8 atoms, 640 k-points): 27 s on 4 vCPUs (Intel Xeon)."]}}